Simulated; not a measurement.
{"formula": "TmRhIn", "space_group": "P-62m", "property": "shifts of the vibrations at Γ with pressure", "method": {"name": "harmonic modes at Γ, from force constants by perturbation theory in r²SCAN, in cells with 2% less and more volume, with the shape and atoms relaxed", "program": "Our DFT code, with our own scripts for the modes and their slopes", "known_error": "In our only test on a metal, Sb, the slope was nearly twice the measured one, while in 14 insulators without moments, half of 62 measured slopes, all under 10 cm⁻¹ per GPa, were met within 0.4."}, "notes": ["A Grüneisen parameter is −d ln ν/d ln V, and a slope is that times the frequency over the bulk modulus, both at zero pressure and 0 K.", "In our tests, two codes' Grüneisen parameters differed by up to 0.15 for lines above 170 cm⁻¹, and mostly by up to 0.4 for those from 90 to 150, and none under 90 was compared. For a line near 90 cm⁻¹ that pressure softens fast, they were −5.9 and −4.4.", "In our tests on 20 non-magnetic metals in r²SCAN, 1.5 times the k-points along each axis changed the highest line's Grüneisen parameter by 3% or less in 18, and by 10 and 14% in the other two.", "The k-points can move a metal's low modes far: in our tests a denser mesh raised one by half in one metal, and made a large imaginary one real in another.", "Our tests of these vibrations against measurement had no crystal with a partly filled 4f shell in the core.", "The remaining notes are on the crystal's structure and ground state.", "A real form can lie above another if it is made at high pressure or temperature. DFT can also misrank two forms, as r²SCAN puts rutile above anatase, and hcp Co above bcc.", "Tm is calculated as trivalent, with its 4f electrons held in the core, so their moment and levels are left out. Its PAW file is pslibrary's, regenerated with an added f projector that was set by agreement with VASP."], "caution": "Some of these results are doubtful; see the notes after them.", "values": {"highest_mode_slope_cm-1_per_GPa": 3.1, "highest_mode_gruneisen_parameter": 1.79, "least_gruneisen_parameter_of_modes_from_50_cm-1": 0.3, "modes": [{"frequency_cm-1": 67, "symmetry": "E′", "allowed_in": "Raman and infrared", "gruneisen_parameter": 0.3, "slope_cm-1_per_GPa": 0.2, "kinetic_energy_and_motion": "Rh 53%, In 38%"}, {"frequency_cm-1": 69, "symmetry": "E′", "allowed_in": "Raman and infrared", "gruneisen_parameter": 2.6, "slope_cm-1_per_GPa": 1.6, "kinetic_energy_and_motion": "Tm 89%"}, {"frequency_cm-1": 83, "symmetry": "A2′", "allowed_in": "neither Raman nor infrared", "gruneisen_parameter": 1.8, "slope_cm-1_per_GPa": 1.3, "kinetic_energy_and_motion": "Tm 60%, In 40%"}, {"frequency_cm-1": 84, "symmetry": "A1′", "allowed_in": "Raman", "gruneisen_parameter": 1.7, "slope_cm-1_per_GPa": 1.3, "kinetic_energy_and_motion": "Tm 84%, In 16%"}, {"frequency_cm-1": 90, "symmetry": "E″", "allowed_in": "Raman", "gruneisen_parameter": 2.2, "slope_cm-1_per_GPa": 1.8, "kinetic_energy_and_motion": "Tm 96%"}, {"frequency_cm-1": 99, "symmetry": "A1″", "allowed_in": "neither Raman nor infrared", "gruneisen_parameter": 2.3, "slope_cm-1_per_GPa": 2.1, "kinetic_energy_and_motion": "Rh 100%"}, {"frequency_cm-1": 101, "symmetry": "A2″", "allowed_in": "infrared", "gruneisen_parameter": 2.9, "slope_cm-1_per_GPa": 2.6, "kinetic_energy_and_motion": "Rh 84%"}, {"frequency_cm-1": 108, "symmetry": "A2″", "allowed_in": "infrared", "gruneisen_parameter": 1.8, "slope_cm-1_per_GPa": 1.8, "kinetic_energy_and_motion": "Tm 48%, In 29%, Rh 23%"}, {"frequency_cm-1": 117, "symmetry": "E′", "allowed_in": "Raman and infrared", "gruneisen_parameter": 2.2, "slope_cm-1_per_GPa": 2.3, "kinetic_energy_and_motion": "Rh 48%, Tm 47%"}, {"frequency_cm-1": 127, "symmetry": "E″", "allowed_in": "Raman", "gruneisen_parameter": 1.6, "slope_cm-1_per_GPa": 1.9, "kinetic_energy_and_motion": "In 96%"}, {"frequency_cm-1": 130, "symmetry": "E′", "allowed_in": "Raman and infrared", "gruneisen_parameter": 2.0, "slope_cm-1_per_GPa": 2.4, "kinetic_energy_and_motion": "Rh 96%"}, {"frequency_cm-1": 140, "symmetry": "A2′", "allowed_in": "neither Raman nor infrared", "gruneisen_parameter": 1.9, "slope_cm-1_per_GPa": 2.4, "kinetic_energy_and_motion": "In 60%, Tm 40%"}, {"frequency_cm-1": 152, "symmetry": "E′", "allowed_in": "Raman and infrared", "gruneisen_parameter": 2.0, "slope_cm-1_per_GPa": 2.8, "kinetic_energy_and_motion": "In 62%, Rh 30%"}, {"frequency_cm-1": 168, "symmetry": "A1′", "allowed_in": "Raman", "gruneisen_parameter": 1.7, "slope_cm-1_per_GPa": 2.5, "kinetic_energy_and_motion": "In 84%, Tm 16%"}, {"frequency_cm-1": 170, "symmetry": "E′", "allowed_in": "Raman and infrared", "gruneisen_parameter": 2.35, "slope_cm-1_per_GPa": 3.6, "kinetic_energy_and_motion": "In 58%, Rh 41%"}, {"frequency_cm-1": 189, "symmetry": "A2″", "allowed_in": "infrared", "gruneisen_parameter": 1.79, "slope_cm-1_per_GPa": 3.1, "kinetic_energy_and_motion": "Rh 66%, In 33%"}], "bulk_modulus_GPa": 109, "percent_change_of_axes_for_1_percent_of_volume": {"a": 0.17, "c": 0.67}}, "structure": {"cell": {"a": 7.453, "c": 3.817}, "sites": [["Tm", "3f", 0.4054, 0, 0], ["Rh", "1a", 0, 0, 0], ["Rh", "2d", "1/3", "2/3", 0.5], ["In", "3g", 0.7404, 0, 0.5]], "relaxed_in": "r²SCAN", "starting_structure": "a measured one from the Crystallography Open Database"}, "ground_state": {"method": "r²SCAN", "program": "our DFT code", "energy_above_hull_meV_per_atom": 8, "magnetic_order_without_4f_moments": "none"}, "notes_on_the_results": {"notes": ["If it's really a metal, free electrons largely hide the infrared lines.", "Its harmonic spectrum, by frozen waves, has a mode of 40i cm⁻¹ at L, so the crystal may distort at 0 K, and all of this is for the undistorted structure.", "The remaining notes are on the crystal's structure and ground state.", "The crystal lies 8 meV per atom above another structure of this formula, one built by analogy with a form of LuRhIn, in space group Pnma."]}, "run_times": {"this_property": ["Our DFT code, r²SCAN relaxation in a fixed cell, 7 runs (9 atoms, 637 k-points): from 10 s (1 step) to 36 s (3 steps) on 16 vCPUs, summing to 2.2 min.", "Our DFT code, r²SCAN DFPT Γ-point phonons with their ground state, 3 runs (9 atoms, 637 k-points): 8.9 to 25 min each on 16 vCPUs, summing to 44 min.", "Together these used 12 vCPU-hours."]}}